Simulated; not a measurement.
{"formula": "Pb2ZrTiO6", "space_group": "Cm", "property": "lattice thermal conductivity", "of": {"temperature_K": 300}, "method": {"name": "harmonic phonons by finite displacements in r²SCAN", "program": "Our DFT code for the forces and phonopy 4.13 for the interpolation, with our own scripts for the force constants and sums", "known_error": "In our tests of r²SCAN, 11 of 136 crystals with a measured structure had an imaginary mode, and in 7 crystals whose lowest mode was at 20i to 73i cm⁻¹, VASP's lay within 9 cm⁻¹ of it."}, "notes": ["Wavevectors q are in the reciprocal axes of the conventional cell.", "The vibrations are calculated without spin–orbit coupling, which can shift them with such heavy atoms.", "The remaining notes are on the crystal's structure and ground state.", "In a wide-gap oxide of Ti, V, Nb, Ta, Mo or W, the gap in r²SCAN is typically 0 to 15% below the measured edge of absorption, by our tests.", "With spin–orbit coupling a gap in r²SCAN is usually too narrow, so it needn't be nearer the real one than the gap without."], "caution": "The crystal's structure or ground state is in some doubt; see the notes after the results.", "values": {"conductivity_W_per_m_K": null}, "structure": {"cell": {"a": 5.962, "b": 5.804, "c": 7.983, "beta": 90.44}, "sites": [["Pb", "2a", 0, 0, 0], ["Pb", "2a", 0.001, 0, 0.5207], ["Zr", "2a", 0.4454, 0, 0.2727], ["Ti", "2a", 0.4693, 0, 0.7731], ["O", "2a", 0.3984, 0, 0.0136], ["O", "2a", 0.4001, 0, 0.5399], ["O", "4b", 0.1559, 0.2506, 0.7797], ["O", "4b", 0.1641, 0.2363, 0.2844]], "relaxed_in": "r²SCAN", "starting_structure": "a calculated one from the Alexandria database"}, "ground_state": {"method": "r²SCAN", "program": "our DFT code", "energy_above_hull_meV_per_atom": 29, "magnetic_order": "none"}, "notes_on_the_results": {"notes": ["No conductivity was calculated, since the Boltzmann equation needs every phonon to be real.", "There are imaginary modes at 1 of the 6 wavevectors that were calculated. The lowest calculated mode is 31i cm⁻¹ at the zone-boundary point q = (1, 0, 0). It has 99% of its kinetic energy on O. O moves furthest. So the crystal would distort at 0 K, unless zero-point motion prevents it. Heat can make such a structure stable, which harmonic phonons can't show. The interpolation between the waves goes down to 54i cm⁻¹, which may be its own error.", "The remaining notes are on the crystal's structure and ground state.", "Another structure of this formula, one from the Materials Project in space group P4mm, lies 8 meV per atom below the crystal."]}, "run_times": {"this_property": ["Our DFT code, r²SCAN single point, 37 runs (10 atoms, 128 k-points): 20 to 32 s each on 4 vCPUs (AMD EPYC), summing to 15 min.", "Our DFT code, r²SCAN single point, 116 runs (20 atoms, 64 k-points): 11 to 21 s each on 16 vCPUs, summing to 29 min.", "Our DFT code, r²SCAN DFPT permittivity and Born charges with their ground state (10 atoms, 64 k-points, further k-points of its own for the field's response): 12 s on 16 vCPUs (AMD EPYC).", "phonopy, phonon spectrum and thermal properties from given force constants (10 atoms): 3 s on 4 vCPUs (Intel Xeon).", "phonopy, phonon density of states from given force constants (10 atoms): 2 s on 4 vCPUs (Intel Xeon).", "Together these used 8.9 vCPU-hours."]}}